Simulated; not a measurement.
{"formula": "GeSi2As3", "space_group": "C2/m", "property": "large polarons", "method": {"name": "r²SCAN+rVV10, by Fröhlich's model and Feynman's solution of it, from the band masses, the Born charges and the vibrations at Γ, with the response to a field in r²SCAN", "program": "dft", "known_error": "In our tests on six simple semiconductors and halides, the electrons' coupling lay within 20% of the value that follows from measurements in five (listed by Devreese, arXiv:cond-mat/0004497) and was half of it in CuCl (whose measured phonon we took from memory), and holes, edges of d or f bands and compounds of Pb, Bi or Po weren't tested."}, "notes": ["Spin–orbit coupling is left out. Where an edge is made of the levels of As, other than s levels, it can change that carrier's mass severalfold, and the other values change with the mass.", "Masses are in electron masses, at the polar phonons' energy from each band edge, and α is the Fröhlich coupling. The model leaves out short-range forces, which can trap a carrier whatever its α.", "Here k is in the reciprocal vectors of the cell that is given."], "caution": "Some of these results are doubtful; see the notes after them.", "values": {"electron_frohlich_coupling": 0.071, "electron_polaron_binding_meV": 2.4, "electron_polaron_mass_m_e": 0.36, "hole_frohlich_coupling": 0.105, "hole_polaron_binding_meV": 3.5, "hole_polaron_mass_m_e": 0.6, "mean_longitudinal_polar_phonon_meV": 34}, "structure": {"cell": {"a": 16.197, "b": 3.702, "c": 9.669, "beta": 106.38}, "sites": [["Ge", "4i", 0.1322, 0, 0.416], ["Si", "4i", 0.2384, 0, 0.2878], ["Si", "4i", 0.4344, 0, 0.9093], ["As", "4i", 0.1492, 0, 0.0469], ["As", "4i", 0.1652, 0, 0.6791], ["As", "4i", 0.4656, 0, 0.6804]], "relaxed_in": "r²SCAN+rVV10", "starting_structure": "a calculated one from the Open Quantum Materials Database"}, "ground_state": {"method": "r²SCAN+rVV10", "program": "dft", "energy_above_hull_meV_per_atom": 7, "magnetic_order": "none"}, "notes_on_the_results": {"notes": ["ε∞ is 10.24 and ε₀ is 10.9, and 1/ε∞ − 1/ε₀, as a mean over directions, is 0.00568. The longitudinal polar modes that screen most lie between 18 and 47 meV.", "Electrons, at a point near k = (0.02, 0.36, −0.5): the conductivity mass is 0.36, and α uses ⟨√m⟩² = 0.39. Summed over the polar modes, α is 0.07, and with a mean phonon of 34 meV the length √(ħ/2mω) is 16.9 Å. The polaron is bound by 2.4 meV, and its mass is 0.36. With the band's anisotropy, the coupling is taken to add to the polaron's mass as α = 0.08 would in a round band. By direction and band, the masses run from about 0.20 to 0.80 or more, so one mass stands for them only roughly. Another valley at the zone-boundary point k = (1, 0, −0.5), 0.09 eV further from the gap, is left out.", "Holes, at a point near k = (0.98, 0.05, −0.13): the conductivity mass is 0.59, and α uses ⟨√m⟩² = 0.75. Summed over the polar modes, α is 0.11, and with a mean phonon of 34 meV the length √(ħ/2mω) is 12.3 Å. The polaron is bound by 3.5 meV, and its mass is 0.60. With the band's anisotropy, the coupling is taken to add to the polaron's mass as α = 0.13 would in a round band. By direction and band, the masses run from about 0.34 to 4.7 or more, so one mass stands for them only roughly.", "With so narrow a calculated gap, ε∞ and a light band's mass can be far off, and the polarons' values with them.", "The remaining notes are on the crystal's structure and ground state.", "The crystal lies 7 meV per atom above another structure of this formula, one from OQMD in space group C2/m too but with its atoms arranged differently.", "At its size, the gap in r²SCAN+rVV10 is typically 20 to 40% too narrow, by our tests, and can be under half the real one."]}, "run_times": {"this_property": ["r²SCAN+rVV10 finite-difference Γ-point phonons with their ground state (12 atoms, 96 k-points): 2.0 min on 16 vCPUs (Intel Xeon).", "r²SCAN DFPT permittivity and Born charges with their ground state (12 atoms, 96 k-points, 432-point k-mesh for the density and further k-points of its own for the field's response): 2.4 min on 16 vCPUs (Intel Xeon).", "r²SCAN+rVV10 single point with band energies, 2 runs (12 atoms, 36 k-points, bands at 393 k-points): 23 to 24 s each on 16 vCPUs (Intel Xeon).", "r²SCAN+rVV10 single point with band energies, 5 runs (12 atoms, 36 k-points): from 7 s (bands at 1 k-point) to 13 s (bands at 16 k-points) on 4 vCPUs (Intel Xeon), summing to 47 s.", "Together these used 86 vCPU-minutes."]}}